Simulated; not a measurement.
{"formula": "TiCoPdGa", "space_group": "F-43m", "property": "orbital make-up of the electronic states", "method": {"name": "r²SCAN, with Löwdin's projections of the states", "program": "our DFT code", "known_error": "In our tests on 61 crystals, our DFT code and VASP agreed within 0.05 eV on a centre and 1 point on a share nine times in ten, but another choice of orbitals often changes a share by 10 to 60% of itself, and typically moves a centre by 0.1 eV, or by 0.3 for an early metal's d and 0.7 for a metal's p."}, "notes": ["Our DFT code projects the states on free atoms' orbitals, made orthogonal by Löwdin's method, and our own script averages over energy, so counts and shares are approximate.", "A shell's centre is the mean energy of the middle 80% of its filled states, over all its element's atoms, and its marks are the means around their 10% and 90% points. Its count includes its share of the bonds, so a formally empty shell has one too.", "Energies are from the Fermi level, and states are counted down to −12 eV, or −17 for Ti 3d, Ga 4s and Ga 4p. A shell may have gaps between its marks, so its centre is a mean and needn't be a level. Weight in a distant band can pull a mark far out, and the centre too.", "Densities of states are of both spins, and are converged to about 5%, except beside narrow peaks and in dips. Those at the Fermi level are averaged over about 0.1 eV, so beside a steep edge they take in its tail.", "The rest of the states lies in shells that aren't named, such as most elements' outer s, or in no orbital, as between the atoms. Most metals' empty p shells aren't projected on, so their neighbours' counts and shares take in part of that weight.", "The remaining notes are on the crystal's structure and ground state.", "r²SCAN puts the magnetic metals Cr, Fe and Co too low in energy beside many of their compounds, so one that has been made can seem unstable, most of all where that element is among its competing phases.", "r²SCAN can give a metal moments that are too large, or that the real one lacks, and can choose the wrong order."], "caution": "The crystal's structure or ground state is in some doubt; see the notes after the results.", "structure": {"cell": {"a": 6.053}, "sites": [["Ti", "4a", 0, 0, 0], ["Co", "4c", 0.25, 0.25, 0.25], ["Pd", "4d", 0.75, 0.75, 0.75], ["Ga", "4b", 0.5, 0.5, 0.5]], "relaxed_in": "r²SCAN", "starting_structure": "a calculated one from the Open Quantum Materials Database"}, "values": {"filled_shells": {"Ti 3d": {"electrons_per_atom": 2.9, "centre_eV": -2.42, "lower_mark_eV": -5.5, "upper_mark_eV": -0.4}, "Co 3d": {"electrons_per_atom": 7.8, "centre_eV": -2.59, "lower_mark_eV": -4.4, "upper_mark_eV": -1.4}, "Pd 4d": {"electrons_per_atom": 9.2, "centre_eV": -4.36, "lower_mark_eV": -5.6, "upper_mark_eV": -2.5}, "Ga 4s": {"electrons_per_atom": 1.2, "centre_eV": -7.59, "lower_mark_eV": -9.2, "upper_mark_eV": -2.7}, "Ga 4p": {"electrons_per_atom": 2.7, "centre_eV": -3.61, "lower_mark_eV": -6.1, "upper_mark_eV": -1.0}}, "states_at_the_fermi_level_per_eV_per_atom": 0.38, "mean_states_per_eV_per_atom_in_ranges_from_the_fermi_level": {"−1.5 to 0 eV": 0.53, "−0.3 to 0 eV": 0.44, "0 to 0.3 eV": 0.34, "0 to 1.5 eV": 0.88}, "shares_at_the_fermi_level_percent": {"Ti 3d": 47, "Co 3d": 15, "Pd 4d": 15, "Ga 4p": 13, "Ga 4s": 1, "the rest": 9}, "states_at_the_fermi_level_per_eV_per_atom_of_its_element": {"Ti 3d": 0.72, "Co 3d": 0.23, "Pd 4d": 0.22, "Ga 4s": 0.015, "Ga 4p": 0.2}}, "ground_state": {"method": "r²SCAN", "program": "our DFT code", "energy_above_hull_meV_per_atom": 37, "magnetic_order": "antiferromagnetic"}, "notes_on_the_results": {"notes": ["Within 1.5 eV of the Fermi level the density of states, per eV and atom and averaged over about 0.1 eV, is highest (1.97) at the upper end of that range. Within 1.5 eV of the Fermi level it is lowest (0.32) at −0.70 eV.", "The remaining notes are on the crystal's structure and ground state.", "In its magnetic order, a distortion strains the crystal by up to 0.4%, which is averaged out in the structure that is given."]}, "run_times": {"this_property": ["Our DFT code, r²SCAN single point with density of states (8 atoms, 384 k-points, 2,475-point k-mesh for the density of states, spin-polarised): 61 s on 16 vCPUs (Intel Xeon)."]}}